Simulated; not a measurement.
{"formula": "TaRh3", "space_group": "Pm-3m", "property": "formation and cohesive energy", "units": {"formation energy": "eV per atom", "cohesive energy": "eV per atom"}, "notes": ["The measured volume is a single paper's, mostly at room temperature, and other papers' can differ from it by 1 or 2%.", "These energies are for 0 K, without zero-point motion, and without spin–orbit coupling unless their method names it.", "The starting structure is a measured one from the Crystallography Open Database, with 4 atoms in the primitive cell.", "Each ground state has the lowest of a few collinear magnetic orders, which needn't be the real crystal's.", "A method without structure_from relaxed the crystal itself. Its time sums all of its runs on this crystal, with any search of magnetic orders. A method with structure_from starts from that ground state, whose runs its time leaves out, and so does one with relaxed_again_from, which then relaxes the crystal by its own method. Runs on elements and free atoms, which many crystals share, are mostly left out too. Machines differ, so like runs' times can differ severalfold. K-points are counted before symmetry."], "calculated": {"learned potentials": [{"method": "MACE-MPA-0 (a learned potential that was trained on PBE), at its own relaxed structure and not DFT's", "program": "UPET 0.3.1; MACE 0.3.16; ASE 3.30", "values": {"formation energy": -0.61}, "vCPU_hours": 0.23, "longest_run": "The learned potentials MACE-MPA-0, PET-MAD, PET-OMat and PET-OMATPES, relaxation in each (12 atoms): 26 s on 4 vCPUs (AMD EPYC)", "time_is_shared_with": ["PET-MAD", "PET-OMATPES", "PET-OMat"]}, {"method": "PET-MAD (a learned potential that was trained on r²SCAN), at its own relaxed structure and not DFT's", "program": "UPET 0.3.1; MACE 0.3.16; ASE 3.30", "values": {"formation energy": -0.654}, "vCPU_hours": 0.23, "longest_run": "The learned potentials MACE-MPA-0, PET-MAD, PET-OMat and PET-OMATPES, relaxation in each (12 atoms): 26 s on 4 vCPUs (AMD EPYC)", "time_is_shared_with": ["PET-OMATPES", "PET-OMat", "MACE-MPA-0"]}, {"method": "PET-OMat (a learned potential that was trained on PBE), at its own relaxed structure and not DFT's", "program": "UPET 0.3.1; MACE 0.3.16; ASE 3.30", "values": {"formation energy": -0.607}, "vCPU_hours": 0.23, "longest_run": "The learned potentials MACE-MPA-0, PET-MAD, PET-OMat and PET-OMATPES, relaxation in each (12 atoms): 26 s on 4 vCPUs (AMD EPYC)", "time_is_shared_with": ["PET-MAD", "PET-OMATPES", "MACE-MPA-0"]}, {"method": "PET-OMATPES (a learned potential that was trained on r²SCAN), at its own relaxed structure and not DFT's", "program": "UPET 0.3.1; MACE 0.3.16; ASE 3.30", "values": {"formation energy": -0.637}, "vCPU_hours": 0.23, "longest_run": "The learned potentials MACE-MPA-0, PET-MAD, PET-OMat and PET-OMATPES, relaxation in each (12 atoms): 26 s on 4 vCPUs (AMD EPYC)", "time_is_shared_with": ["PET-MAD", "PET-OMat", "MACE-MPA-0"]}], "the local density approximation": [{"method": "LDA", "program": "our DFT code", "notes": ["Its PAW files were made for PBE, and in tests two programs' LDA formation energies typically differed by 0.01 eV per atom, and by 0.02 in oxides."], "values": {"formation energy": -0.632}, "volume_above_measured_percent": -3.1, "magnetic_order": "none", "vCPU_hours": 0.044, "longest_run": "Our DFT code, LDA relaxation (4 atoms, 3,456 k-points, 4 steps): 8 s on 4 vCPUs (AMD EPYC)"}], "GGAs": [{"method": "AM05", "program": "VASP 6.6.1", "values": {"formation energy": -0.622}, "volume_above_measured_percent": -1.6, "magnetic_order": "none"}, {"method": "BLYP", "program": "our DFT code", "values": {"formation energy": -0.593}, "volume_above_measured_percent": 7.2, "magnetic_order": "none", "vCPU_hours": 0.048, "longest_run": "Our DFT code, BLYP relaxation (4 atoms, 3,456 k-points, 4 steps): 14 s on 4 vCPUs (Intel Xeon)"}, {"method": "PBE", "program": "VASP 6.6.1", "values": {"formation energy": -0.609}, "volume_above_measured_percent": 2.5, "magnetic_order": "none"}, {"method": "PBE", "program": "our DFT code", "values": {"formation energy": -0.61}, "volume_above_measured_percent": 2.5, "magnetic_order": "none", "vCPU_hours": 0.046, "longest_run": "Our DFT code, PBE relaxation (4 atoms, 3,456 k-points, 5 steps): 11 s on 4 vCPUs (Intel Xeon)"}, {"method": "PBEsol", "program": "our DFT code", "values": {"formation energy": -0.625}, "volume_above_measured_percent": -1.1, "magnetic_order": "none", "vCPU_hours": 0.042, "longest_run": "Our DFT code, PBEsol relaxation (4 atoms, 3,456 k-points, 4 steps): 9 s on 4 vCPUs (AMD EPYC)"}, {"method": "PBEsol", "program": "VASP 6.6.1", "values": {"formation energy": -0.624}, "volume_above_measured_percent": -1.1, "magnetic_order": "none"}, {"method": "revPBE", "program": "our DFT code", "values": {"formation energy": -0.604}, "volume_above_measured_percent": 3.7, "magnetic_order": "none", "vCPU_hours": 0.042, "longest_run": "Our DFT code, revPBE relaxation (4 atoms, 3,456 k-points, 4 steps): 10 s on 4 vCPUs (Intel Xeon)"}, {"method": "RPBE", "program": "our DFT code", "values": {"formation energy": -0.602}, "volume_above_measured_percent": 4.2, "magnetic_order": "none", "vCPU_hours": 0.043, "longest_run": "Our DFT code, RPBE relaxation (4 atoms, 3,456 k-points, 4 steps): 9 s on 4 vCPUs (Intel Xeon)"}], "GGAs with dispersion forces": [{"method": "BEEF-vdW", "program": "VASP 6.6.1", "values": {"formation energy": -0.594}, "volume_above_measured_percent": 3.7, "magnetic_order": "none"}, {"method": "optB86b-vdW", "program": "VASP 6.6.1", "values": {"formation energy": -0.616}, "volume_above_measured_percent": 0.6, "magnetic_order": "none"}, {"method": "optB88-vdW", "program": "VASP 6.6.1", "values": {"formation energy": -0.61}, "volume_above_measured_percent": 2.4, "magnetic_order": "none"}, {"method": "PBE+D3", "program": "our DFT code", "values": {"formation energy": -0.626}, "volume_above_measured_percent": -0.3, "magnetic_order": "none", "vCPU_hours": 0.042, "longest_run": "Our DFT code, PBE+D3 relaxation (4 atoms, 3,456 k-points, 4 steps): 8 s on 4 vCPUs (AMD EPYC)"}, {"method": "rev-vdW-DF2", "program": "VASP 6.6.1", "values": {"formation energy": -0.616}, "volume_above_measured_percent": 0.8, "magnetic_order": "none"}, {"method": "revPBE+D3", "program": "our DFT code", "values": {"formation energy": -0.633}, "volume_above_measured_percent": -1.6, "magnetic_order": "none", "vCPU_hours": 0.044, "longest_run": "Our DFT code, revPBE+D3 relaxation (4 atoms, 3,456 k-points, 4 steps): 10 s on 4 vCPUs (Intel Xeon)"}, {"method": "rVV10", "program": "VASP 6.6.1", "values": {"formation energy": -0.591}, "volume_above_measured_percent": 5.1, "magnetic_order": "none"}, {"method": "vdW-DF-cx", "program": "VASP 6.6.1", "values": {"formation energy": -0.621}, "volume_above_measured_percent": -0.6, "magnetic_order": "none"}, {"method": "vdW-DF2", "program": "VASP 6.6.1", "values": {"formation energy": -0.564}, "volume_above_measured_percent": 10.4, "magnetic_order": "none"}, {"method": "vdW-DF3-opt2", "program": "VASP 6.6.1", "values": {"formation energy": -0.617}, "volume_above_measured_percent": 0.6, "magnetic_order": "none"}, {"method": "BEEF-vdW, with its ensemble's spread", "program": "VASP 6.6.1", "relaxed_again_from": "r²SCAN", "uncertainty_of_the_calculation": {"formation energy": 0.05}, "values": {"formation energy": -0.594}}], "meta-GGAs": [{"method": "LAK", "program": "VASP 6.6.1", "values": {"formation energy": -0.607}, "volume_above_measured_percent": 4.5, "magnetic_order": "none"}, {"method": "MS2", "program": "VASP 6.6.1", "values": {"formation energy": -0.643}, "volume_above_measured_percent": -1.0, "magnetic_order": "none"}, {"method": "OFR2", "program": "VASP 6.6.1", "notes": ["In our tests this functional took one or more elements, which it isn't run on, to energies that seem too low by over 0.1 eV per atom. A compound could do the same."], "values": {"formation energy": -0.615}, "volume_above_measured_percent": -0.8, "magnetic_order": "none"}, {"method": "revTPSS", "program": "VASP 6.6.1", "notes": ["In our tests this functional took one or more elements, which it isn't run on, to energies that seem too low by over 0.1 eV per atom. A compound could do the same."], "values": {"formation energy": -0.622}, "volume_above_measured_percent": -0.9, "magnetic_order": "none"}, {"method": "r²SCAN", "program": "our DFT code", "values": {"formation energy": -0.649, "cohesive energy": 6.72}, "volume_above_measured_percent": 0.3, "magnetic_order": "none", "vCPU_hours": 0.059, "longest_run": "Our DFT code, r²SCAN relaxation (4 atoms, 3,456 k-points, 4 steps): 12 s on 4 vCPUs (Intel Xeon)"}, {"method": "r²SCAN", "program": "VASP 6.6.1", "values": {"formation energy": -0.65, "cohesive energy": 6.69}, "volume_above_measured_percent": 0.3, "magnetic_order": "none"}, {"method": "r²SCAN", "program": "ABINIT 10.8.3", "values": {"formation energy": -0.648}, "volume_above_measured_percent": 0.6, "magnetic_order": "none"}, {"method": "r²SCAN+D3", "program": "our DFT code", "values": {"formation energy": -0.656}, "volume_above_measured_percent": -0.9, "magnetic_order": "none", "vCPU_hours": 0.043, "longest_run": "Our DFT code, r²SCAN+D3 relaxation (4 atoms, 3,456 k-points, 5 steps): 10 s on 4 vCPUs (AMD EPYC)"}, {"method": "r²SCAN+D4", "program": "our DFT code", "values": {"formation energy": -0.64}, "volume_above_measured_percent": -0.4, "magnetic_order": "none", "vCPU_hours": 0.051, "longest_run": "Our DFT code, r²SCAN+D4 relaxation (4 atoms, 3,456 k-points, 4 steps): 13 s on 4 vCPUs (Intel Xeon)"}, {"method": "r²SCAN+rVV10", "program": "our DFT code", "values": {"formation energy": -0.653, "cohesive energy": 7.11}, "volume_above_measured_percent": -0.6, "magnetic_order": "none", "vCPU_hours": 0.081, "longest_run": "Our DFT code, r²SCAN+rVV10 relaxation (4 atoms, 3,456 k-points, 5 steps): 8 s on 16 vCPUs (Intel Xeon)"}, {"method": "r²SCAN-L", "program": "VASP 6.6.1", "notes": ["In our tests this functional took one or more elements, which it isn't run on, to energies that seem too low by over 0.1 eV per atom. A compound could do the same."], "values": {"formation energy": -0.589}, "volume_above_measured_percent": 2.3, "magnetic_order": "none"}, {"method": "SCAN", "program": "VASP 6.6.1", "values": {"formation energy": -0.677}, "volume_above_measured_percent": -1.2, "magnetic_order": "none"}, {"method": "r²SCAN+rVV10, corrected for spin–orbit coupling", "program": "our DFT code", "structure_from": "r²SCAN+rVV10", "spin_orbit_shift_from": {"formation energy": "r²SCAN+rVV10+SOC in our DFT code", "cohesive energy": "r²SCAN+rVV10+SOC in our DFT code"}, "values": {"formation energy": -0.654, "cohesive energy": 6.86}, "vCPU_hours": 0.04, "longest_run": "Our DFT code, r²SCAN+rVV10+SOC single point with density of states (4 atoms, 2,916 k-points): 9 s on 16 vCPUs (Intel Xeon)"}, {"method": "r²SCAN, corrected for spin–orbit coupling", "program": "our DFT code", "structure_from": "r²SCAN", "spin_orbit_shift_from": {"formation energy": "r²SCAN+SOC in our DFT code", "cohesive energy": "r²SCAN+SOC in our DFT code"}, "values": {"formation energy": -0.649, "cohesive energy": 6.47}, "vCPU_hours": 0.036, "longest_run": "Our DFT code, r²SCAN+SOC single point with density of states (4 atoms, 2,916 k-points): 8 s on 16 vCPUs (Intel Xeon)"}], "hybrid functionals": [{"method": "B3LYP", "program": "our DFT code", "values": {"formation energy": -0.78}, "volume_above_measured_percent": 3.4, "magnetic_order": "none", "vCPU_hours": 1.6, "longest_run": "Our DFT code, B3LYP relaxation (4 atoms, 500 k-points, 5 steps): 2.5 min on 16 vCPUs (Intel Xeon)"}, {"method": "HSE06", "program": "our DFT code", "values": {"formation energy": -0.806}, "volume_above_measured_percent": -0.9, "magnetic_order": "none", "vCPU_hours": 1.0, "longest_run": "Our DFT code, HSE06 relaxation (4 atoms, 500 k-points, 5 steps): 77 s on 16 vCPUs (Intel Xeon)"}, {"method": "HSE06", "program": "VASP 6.6.1", "values": {"formation energy": -0.77}, "volume_above_measured_percent": -1.3, "magnetic_order": "none", "notes_on_the_results": {"notes": ["Its formation energy is from bcc Ta (space group Im-3m) and fcc Rh (space group Fm-3m, ferromagnetic in the lowest state that our search found in HSE06, unlike the real metal)."]}}, {"method": "HSE06+D3", "program": "our DFT code", "values": {"formation energy": -0.831}, "volume_above_measured_percent": -4.3, "magnetic_order": "none", "vCPU_hours": 1.3, "longest_run": "Our DFT code, HSE06+D3 relaxation (4 atoms, 500 k-points, 5 steps): 2.1 min on 16 vCPUs (Intel Xeon)"}, {"method": "HSEsol", "program": "our DFT code", "values": {"formation energy": -0.815}, "volume_above_measured_percent": -3.0, "magnetic_order": "none", "vCPU_hours": 1.1, "longest_run": "Our DFT code, HSEsol relaxation (4 atoms, 500 k-points, 5 steps): 88 s on 16 vCPUs (Intel Xeon)"}, {"method": "PBE0", "program": "our DFT code", "values": {"formation energy": -0.846}, "volume_above_measured_percent": -0.7, "magnetic_order": "ferromagnetic, too faint to trust", "vCPU_hours": 2.8, "longest_run": "Our DFT code, PBE0 relaxation (4 atoms, 500 k-points, spin-polarised, 4 steps): 4.5 min on 16 vCPUs (Intel Xeon)"}, {"method": "r²SCAN0", "program": "our DFT code", "values": {"formation energy": -0.878}, "volume_above_measured_percent": -2.0, "magnetic_order": "none", "vCPU_hours": 15, "longest_run": "Our DFT code, r²SCAN0 single point (4 atoms, 1,372 k-points, spin-polarised): 11 min on 16 vCPUs (Intel Xeon)"}, {"method": "r²SCANh", "program": "our DFT code", "values": {"formation energy": -0.743}, "volume_above_measured_percent": -0.6, "magnetic_order": "none", "vCPU_hours": 1.1, "longest_run": "Our DFT code, r²SCANh single point (4 atoms, 500 k-points, spin-polarised): 75 s on 16 vCPUs (AMD EPYC)"}, {"method": "HSE06, corrected for spin–orbit coupling", "program": "our DFT code", "structure_from": "HSE06", "spin_orbit_shift_from": {"formation energy": "r²SCAN+SOC in our DFT code"}, "values": {"formation energy": -0.807}, "vCPU_hours": 0.049, "longest_run": "Our DFT code, r²SCAN+SOC single point with density of states (4 atoms, 2,916 k-points): 11 s on 16 vCPUs (Intel Xeon)"}], "the RPA": [{"method": "RPA", "program": "VASP 6.6.1", "structure_from": "r²SCAN", "uncertainty_of_the_calculation": {"formation energy": 0.03, "cohesive energy": 0.21}, "notes": ["The RPA's orbitals, r²SCAN's and not PBEsol's, were chosen here partly because they matched measured energies and volumes slightly better, in tests that may have included this crystal."], "values": {"formation energy": -0.62, "cohesive energy": 6.87}}]}, "without_a_value": [{"methods": ["AFQMC on cohesion, on r²SCAN in our DFT code"], "why": "Our set-up doesn't run it: AFQMC isn't set up for Ta, for want of an atomic dataset with which its Hartree–Fock and RPA parts are known to be sound."}, {"methods": ["diffusion Monte Carlo on cohesion, on r²SCAN in our DFT code"], "why": "Our set-up doesn't run it: As it's set up here, diffusion Monte Carlo takes only an insulator without moments, and this crystal isn't one."}]}